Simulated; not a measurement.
{"formula": "Eu2Si5N8", "space_group": "Pmn2_1", "property": "piezoelectric response", "method": {"name": "r²SCAN, from the Berry phases and stresses of strained cells, the Born charges and the vibrations at Γ, at 0 K", "program": "dft", "known_error": "In our tests of r²SCAN on three crystals like wurtzite, d₃₃ was 2 to 20% from the measured one, and a soft crystal's coefficients, or those whose electrons' and atoms' parts largely cancel, can be much further off; none of those tests was on a magnet."}, "notes": ["The remaining notes are on the crystal's structure and ground state.", "r²SCAN can make the volume of a compound of divalent Eu 5% too small.", "r²SCAN puts europium's filled 4f states too high, so the real gap may be much wider than r²SCAN's.", "r²SCAN can choose the wrong magnetic order, or give one to a crystal that really has none."], "caution": "Some of these results are doubtful; see the notes after them.", "structure": {"cell": {"a": 5.696, "b": 6.81, "c": 9.323}, "sites": [["Eu", "2a", 0, 0.1123, 0], ["Eu", "2a", 0, 0.1235, 0.362], ["Si", "2a", 0, 0.5797, 0.905], ["Si", "2a", 0, 0.5978, 0.463], ["Si", "2a", 0, 0.9451, 0.6879], ["Si", "4b", 0.2482, 0.6664, 0.1826], ["N", "2a", 0, 0.4143, 0.5925], ["N", "2a", 0, 0.5749, 0.0938], ["N", "2a", 0, 0.8105, 0.8443], ["N", "2a", 0, 0.8274, 0.5257], ["N", "4b", 0.2486, 0.0867, 0.6943], ["N", "4b", 0.2496, 0.556, 0.3545]], "relaxed_in": "r²SCAN", "starting_structure": "a measured one from the Crystallography Open Database"}, "values": {"largest_longitudinal_e_C_per_m2": null, "largest_longitudinal_d_pC_per_N": null, "largest_shear_d_pC_per_N": null, "size_of_hydrostatic_d_pC_per_N": null, "largest_longitudinal_g_mV_m_per_N": null, "largest_thickness_coupling_k2_percent": null, "largest_shear_thickness_coupling_k2_percent": null, "largest_clamped_film_e31f_C_per_m2": null, "largest_harvesting_figure_GPa": null, "e_C_per_m2": null, "d_pC_per_N": null}, "ground_state": {"method": "r²SCAN", "program": "dft", "energy_above_hull_meV_per_atom": 0, "magnetic_order": "ferromagnetic", "kind_of_order_is_decided_in_this_method": false}, "notes_on_the_results": {"notes": ["No reliable coefficients were found. The lowest vibration at Γ has a frequency of 19i cm⁻¹, which is within its error of zero, so the calculation can't tell whether the crystal would distort. That vibration's kinetic energy is 66% Eu and 32% N.", "The remaining notes are on the crystal's structure and ground state.", "The magnetic order is undecided, since the lowest states are too close to rank with confidence."]}, "run_times": {"this_property": ["r²SCAN finite-difference Γ-point phonons with their ground state (30 atoms, 120 k-points, spin-polarised): 19 min on 16 vCPUs (AMD EPYC).", "r²SCAN single point with Berry-phase polarisation, 55 runs (30 atoms, 168 k-points, spin-polarised): 33 s to 2.4 min each on 16 vCPUs, summing to 74 min.", "HSE06 single point (30 atoms, 24 k-points, spin-polarised): 3.5 min on 16 vCPUs (AMD EPYC).", "HSE06 DFPT permittivity and Born charges with their ground state (30 atoms, 24 k-points, further k-points of its own for the field's response, spin-polarised): 14 min on 32 vCPUs (AMD EPYC).", "Together these used 33 vCPU-hours."]}}